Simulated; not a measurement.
{"formula": "Ba2Cu6As3", "space_group": "P-62m", "property": "plasma frequency and Fermi velocity", "method": {"name": "r²SCAN", "program": "The DFT code and BoltzTraP2 26.3.1", "known_error": "In our tests on 28 metals, its plasma frequencies missed the measured ones by 13% in the median and were mostly too high, most of all in the magnets Fe and FeSn, at 1.7 and 2.6 times the measured."}, "notes": ["BoltzTraP2 interpolated the bands from 228 irreducible k-points. The sums over the Fermi surface are at 300 K, without spin–orbit coupling. The plasma frequency is Drude's, unscreened. All electrons are taken to have one mean free path λ, which isn't calculated. Correlations that make electrons heavier are left out."], "caution": "Some of these results are doubtful; see the notes after them.", "structure": {"cell": {"a": 8.002, "c": 4.229}, "sites": [["Ba", "2c", "1/3", "2/3", 0], ["Cu", "3f", 0.1826, 0, 0], ["Cu", "3g", 0.8105, 0, 0.5], ["As", "3g", 0.3422, 0, 0.5]], "relaxed_in": "r²SCAN", "starting_structure": "a calculated one from the Alexandria database"}, "values": {"plasma_frequency_eV": 2.18, "rms_fermi_velocity_1e5_m_per_s": 5.1, "resistivity_times_mean_free_path_1e-16_ohm_m2": 57.2, "lowest_plasma_frequency_eV": 1.03, "highest_plasma_frequency_eV": 3.48, "resistivity_times_mean_free_path_along_best_axis_1e-16_ohm_m2": 23.5, "resistivity_times_mean_free_path_along_worst_axis_1e-16_ohm_m2": 202}, "ground_state": {"method": "r²SCAN", "program": "dft", "energy_above_hull_meV_per_atom": 48, "magnetic_order": "none"}, "notes_on_the_results": {"notes": ["The plasma frequency is 1.03 eV in the ab plane and 3.48 along c, with a root mean square of 2.18. On their own k-mesh, these sums have 0.15 states per eV and atom at the Fermi level.", "The resistivity times λ is 202 × 10⁻¹⁶ Ω m² in the ab plane and 23.5 along c, with a harmonic mean of 57.2.", "Its free electrons move almost only along one direction. Such a metal often opens a gap by a Peierls distortion, which needs a larger cell or less symmetry than the relaxation allows."]}, "run_times": {"this_property": ["r²SCAN single point with band energies (11 atoms, 225 k-points, bands at 42 k-points): 37 s on 4 vCPUs (AMD EPYC).", "r²SCAN single point with band energies, 4 runs (11 atoms, 225 k-points): from 16 s (bands at 90 k-points) to 44 s (bands at 320 k-points) on 16 vCPUs (AMD EPYC), summing to 2.0 min.", "BoltzTraP2, band interpolation and Boltzmann transport, 3 runs (11 atoms, 5 bands): from 4 s (42 irreducible k-points) to 4 s (228 irreducible k-points) on 4 vCPUs (AMD EPYC), summing to 12 s.", "Together these used 35 vCPU-minutes."]}}